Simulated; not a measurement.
{"formula": "Zr3TaTe8", "space_group": "R-3m", "property": "relaxed structure and formation energy", "method": {"name": "r²SCAN+rVV10", "program": "dft", "known_error": "On layered crystals in our tests, it missed measured formation enthalpies by 0.08 eV per atom and volumes by 1.9% on average. Its competing phases and elements may have used any of our builds. Put on one zero, their energies agreed within 0.13 meV per atom in nine of ten, but about one magnetic run in fifty ended in another state."}, "notes": ["A learned potential took the relaxation's first steps, and DFT finished it. No distortion of lower symmetry was looked for, except any that an order of spins or orbitals brings, so the crystal may be unstable against one.", "The values with spin–orbit coupling rest on a further run, with no atom moved. All the others leave it out.", "The hull is built from a list of measured and predicted phases of these elements, in the same method. Most of those were relaxed by a learned potential and then loosely by DFT, which in a few left the potential's cell as it was.", "In our tests the cohesive energies of 22 transition metals missed by 0.4 eV per atom on average, and a compound carries its elements' errors in proportion.", "The states at the Fermi level are averaged over about 0.1 eV.", "A label such as Te1 counts that element's sites, in the structure's order.", "The formation energy is relative to ω-Zr (lower in r²SCAN+rVV10 than its usual form), bcc Ta and trigonal Te."], "structure": {"cell": {"a": 7.801, "c": 20.985}, "sites": [["Zr", "9d", 0.5, 0, 0.5], ["Ta", "3b", 0, 0, 0.5], ["Te", "6c", 0, 0, 0.2532], ["Te", "18h", 0.1621, 0.8379, 0.5848]], "relaxed_in": "r²SCAN+rVV10", "before_relaxation": {"source": "a calculated one from the Alexandria database", "space_group": "C2/m", "cell": {"a": 13.473, "b": 7.784, "c": 8.697, "beta": 121.92}, "sites": [["Zr", "2a", 0, 0, 0], ["Zr", "4e", 0.25, 0.25, 0], ["Ta", "2b", 0, 0.5, 0], ["Te", "4i", 0.2523, 0, 0.2506], ["Te", "4i", 0.2542, 0, 0.7549], ["Te", "8j", 0.0024, 0.2565, 0.2451]]}}, "values": {"formation_energy_eV_per_atom": -0.862, "energy_above_hull_meV_per_atom": 38, "cohesive_energy_eV_per_atom": 4.72, "band_gap_eV": 0.0, "states_at_fermi_level_per_eV_per_atom": 0.39, "unenhanced_sommerfeld_coefficient_mJ_per_K2_per_mol_of_atoms": 0.93, "density_g_per_cm3": 6.65, "volume_Å3_per_atom": 30.72, "magnetic_order": "none", "formation_energy_with_spin_orbit_eV_per_atom": -0.858, "band_gap_with_spin_orbit_eV": 0.0, "states_at_fermi_level_with_spin_orbit_per_eV_per_atom": 0.41, "dimensions_of_bonding": 2, "is_polar": false, "nearest_neighbours_Å": {"Ta–Te": 2.82, "Zr–Te": 2.89}, "neighbours": {"Zr": "6 Te at 2.89 Å [ZrTe₆ octahedron, angles 85 to 95°]", "Ta": "6 Te at 2.82 Å [TaTe₆ octahedron, angles 84 to 96°]", "Te1": "3 Zr at 2.89 Å", "Te2": "1 Ta at 2.82 Å and 2 Zr at 2.89 Å"}, "shortest_distances_of_other_pairs_Å": {"Zr–Zr": 3.9, "Zr–Ta": 3.9}, "lowest_mixture_of_other_formulas": [{"formula": "ZrTe2", "space_group": "P-3m1", "share_of_atoms": 0.75, "formation_energy_eV_per_atom": -1.057, "structure_is_from": "the Materials Project"}, {"formula": "TaTe2", "space_group": "C2/m", "share_of_atoms": 0.25, "formation_energy_eV_per_atom": -0.428, "structure_is_from": "the Materials Project"}], "energy_above_that_mixture_meV_per_atom": 38}, "notes_on_the_results": {"notes": ["The crystal's relaxation began in space group C2/m with 12 atoms in the primitive cell, and ended within 0.03 Å of the higher symmetry of space group R-3m.", "Through its 6 Te, Zr shares edges with 4 Zr and 2 Ta. Through its 6 Te, Ta shares edges with 6 Zr.", "The strongest bonds, judged by their lengths, form layers, and the shortest contact between those is Te–Te at 4.04 Å.", "No other structure of this formula was found to lie lower.", "No lower state came from starting with parallel or opposed spins. The first, coarse run had moments, which died in the relaxation."]}, "run_times": {"relaxation_and_ground_state": ["The learned potential PET-MAD, first guess at the structure, which DFT may not use (12 atoms): 13 s on 4 vCPUs (AMD EPYC).", "r²SCAN+rVV10 single point (12 atoms, 3×3×3 k-mesh, spin-polarised): 20 s on 4 vCPUs (AMD EPYC).", "r²SCAN+rVV10 single point, 9 runs (light settings): from 8 s (12 atoms, 108 k-points) to 65 s (24 atoms, 64 k-points, spin-polarised) on 16 vCPUs, summing to 3.0 min.", "r²SCAN+rVV10 relaxation, 3 runs (12 atoms): from 35 s (280 k-points, 5 steps) to 61 s (5×5×5 k-mesh, spin-polarised, 8 steps) on 16 vCPUs (AMD EPYC), summing to 2.4 min.", "r²SCAN+rVV10 single point with band energies (12 atoms, 5×5×5 k-mesh, bands at 198 k-points): 13 s on 16 vCPUs (AMD EPYC).", "r²SCAN+rVV10 single point with density of states (12 atoms, 60 k-points, 480-point k-mesh for the density of states): 18 s on 16 vCPUs (AMD EPYC).", "r²SCAN+rVV10+SOC single point with density of states (12 atoms, 60 k-points, 480-point k-mesh for the density of states): 65 s on 16 vCPUs (AMD EPYC).", "Together these used 1.9 vCPU-hours."]}}